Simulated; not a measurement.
{"material": "amorphous Si₆₅N₃₅ at 2.564 g/cm³", "family": "covalent amorphous films", "design": {"base": "Si", "second": "N", "second_percent": 35, "third": null, "third_percent": 0, "fourth": null, "fourth_percent": 0, "packing": 96}, "nominal_atomic_percent": {"N": 35.0, "Si": 65.0}, "method": "One cell of this glass, which learned potentials quenched from the melt and DFT then relaxed. One cell's values scatter about the glass's. Springs hindered gas molecules from forming while it was hot, and where there is Si they also hinder any O from bonding to C or H. The density is an input. So fast a quench leaves far more dangling bonds than a real film has, and the composition may really crystallise or unmix. VASP then calculated the cells in r²SCAN+rVV10 at one k-point, without spin. A cell counts as relaxed if no force is over 0.15 eV/Å. A learned potential proposes how the ions follow a strain or a field, and directions in which it slides are pinned. That can leave one cell's modulus a fifth too high. The moduli are Voigt's averages, an upper bound. Neighbours are counted within 0.4 Å of the sum of their covalent radii but not across four-membered rings, and their means are over the atoms other than hydrogen. The mean bond length averages each kind of bond's median, and leaves out bonds to hydrogen. The formation energy is from the elements' crystals and molecules, whose runs had their own cutoff and k-meshes, with no correction. The electrons' responses are plain r²SCAN's. The spectrum is of independent electrons on a finer mesh, with the empty bands raised by HSE06's shift. The index is at 633 nm, from ε∞ in a finite field, with that spectrum's dispersion. A defect's absorption can pull a cell's index below √ε∞.", "check_against_measurements": {"summary": "Against measurements on deposited films, at their measured densities, this method's mean error, and its root-mean-square error in a change, were: Young's modulus 15% high and 31% (9 cases, and 4 with no value); index 31% high and 76% (10 cases, and 7 with no value); dielectric constant κ 4% low and 23% (13 cases, and 1 with no value). Over amorphous materials of all sorts, they were 1% high and 2% for 50 bond lengths, and 1% high and 13% for 53 coordination numbers. The index did no better than predicting no change. No formation energy or thermal conductivity was compared.", "properties": {"Young's modulus": {"bar": "missed, with an error in a change of 31%, against a bar of 22% and 143% for predicting no change", "least_change_taken_as_resolved": "37%"}, "dielectric constant κ": {"bar": "missed, with an error in a change of 23%, against a bar of 15% and 40% for predicting no change", "least_change_taken_as_resolved": "27%"}, "mean bond length": {"bar": "missed, with an error in a change of 2.7% among films, against a bar of 2% and 22% for predicting no change", "least_change_taken_as_resolved": "4%"}, "mean coordination number": {"bar": "missed, with an error in a change of 13% (15% among films), against a bar of 10% and 69% for predicting no change", "least_change_taken_as_resolved": "17%"}}, "failed": {"refractive index": "an error in a change of 76%, against a bar of 3.5% and 18% for predicting no change"}}, "atoms_in_the_cell": {"N": 34, "Si": 64}, "density_g_per_cm3": 2.564, "youngs_modulus_gpa": 148.32, "mean_coordination": 3.571, "mean_bond_length_angstrom": 2.016, "formation_energy_ev_per_atom": -0.459, "pressure_gpa": -2.742, "bulk_modulus_gpa": 95.96, "shear_modulus_gpa": 59.691, "failures": [], "structure_from_the_learned_potential": {"cubic_cell_side_angstrom": 11.377, "positions_angstrom": {"N": [[6.517, 10.899, 5.523], [4.277, 6.4, 9.821], [11.322, 8.775, 1.05], [3.226, 3.654, 10.349], [1.463, 11.038, 4.195], [3.169, 1.105, 8.871], [2.695, 4.125, 6.037], [0.666, 3.566, 8.131], [0.003, 3.641, 5.536], [4.731, 1.441, 6.53], [2.196, 7.728, 2.6], [1.129, 5.794, 4.329], [4.266, 0.619, 3.734], [9.761, 5.983, 5.131], [1.655, 8.324, 8.289], [3.209, 10.339, 6.918], [2.504, 10.214, 1.767], [1.837, 1.487, 6.426], [11.197, 11.117, 6.93], [1.611, 5.81, 9.545], [2.23, 8.138, 11.079], [7.524, 10.173, 2.057], [3.809, 9.364, 4.163], [4.334, 8.842, 9.25], [1.752, 8.202, 5.504], [10.584, 8.451, 6.455], [6.625, 2.1, 4.657], [5.526, 4.263, 6.967], [10.995, 8.055, 3.735], [10.94, 7.625, 9.969], [0.45, 6.095, 7.007], [5.513, 2.446, 9.068], [10.997, 1.249, 4.507], [10.274, 10.693, 2.666]], "Si": [[7.073, 4.677, 10.982], [7.089, 2.631, 9.795], [10.304, 2.813, 4.448], [1.352, 3.149, 6.561], [8.276, 1.957, 1.785], [5.756, 2.582, 7.379], [8.016, 8.543, 2.547], [4.753, 0.8, 0.424], [8.631, 11.275, 2.862], [4.606, 7.155, 6.407], [7.162, 4.977, 7.225], [6.63, 5.22, 3.361], [9.855, 9.994, 6.738], [3.917, 8.005, 3.042], [1.263, 7.494, 9.779], [11.304, 5.353, 5.506], [0.776, 7.821, 6.882], [7.082, 6.61, 1.462], [0.186, 0.335, 3.16], [3.877, 4.94, 7.065], [3.916, 7.884, 10.687], [1.682, 8.714, 1.268], [9.048, 5.396, 0.607], [2.596, 3.293, 2.496], [1.215, 7.483, 3.988], [0.724, 0.462, 5.603], [4.631, 6.126, 4.259], [9.961, 3.585, 1.937], [9.921, 6.168, 9.847], [0.354, 5.221, 8.498], [3.279, 8.978, 5.761], [6.518, 9.455, 6.521], [7.647, 8.167, 4.874], [5.319, 8.249, 1.111], [3.02, 10.719, 3.466], [8.209, 9.862, 8.416], [5.218, 7.394, 8.657], [7.994, 5.873, 5.195], [9.886, 7.733, 5.047], [2.068, 3.833, 0.272], [7.92, 0.842, 11.093], [6.607, 10.285, 0.567], [7.903, 8.554, 10.369], [11.259, 3.067, 11.371], [6.491, 2.874, 3.079], [3.282, 0.753, 7.17], [5.47, 0.829, 5.057], [2.573, 0.113, 0.551], [1.111, 1.659, 1.45], [10.272, 8.871, 10.989], [4.475, 1.887, 2.474], [3.225, 5.115, 9.346], [11.339, 0.371, 8.591], [8.213, 2.065, 5.504], [8.276, 11.109, 5.201], [10.798, 2.608, 8.919], [10.336, 8.971, 2.46], [8.331, 2.94, 7.755], [2.052, 11.316, 9.633], [7.489, 6.329, 9.307], [9.63, 10.987, 9.973], [2.592, 4.831, 4.409], [4.088, 2.137, 9.938], [2.917, 9.535, 8.481]]}}, "structure_relaxed_by_dft": {"cubic_cell_side_angstrom": 11.377, "positions_angstrom": {"N": [[6.543, 10.945, 5.504], [4.263, 6.379, 9.848], [11.314, 8.75, 1.055], [3.19, 3.615, 10.327], [1.482, 11.062, 4.177], [3.176, 1.096, 8.868], [2.698, 4.134, 6.038], [0.652, 3.561, 8.125], [11.377, 3.638, 5.537], [4.722, 1.441, 6.509], [2.193, 7.741, 2.614], [1.128, 5.802, 4.343], [4.283, 0.648, 3.705], [9.759, 5.978, 5.14], [1.652, 8.324, 8.31], [3.193, 10.334, 6.931], [2.49, 10.226, 1.759], [1.838, 1.488, 6.428], [11.193, 11.114, 6.917], [1.62, 5.787, 9.539], [2.232, 8.117, 11.094], [7.53, 10.208, 2.109], [3.812, 9.376, 4.162], [4.355, 8.807, 9.252], [1.754, 8.194, 5.514], [10.573, 8.447, 6.488], [6.631, 2.161, 4.657], [5.544, 4.245, 6.948], [10.994, 8.071, 3.756], [10.942, 7.561, 9.999], [0.445, 6.098, 7.011], [5.526, 2.411, 9.059], [11.018, 1.266, 4.487], [10.299, 10.707, 2.655]], "Si": [[6.967, 4.573, 10.957], [7.114, 2.578, 9.774], [10.292, 2.818, 4.441], [1.352, 3.148, 6.553], [8.282, 1.965, 1.769], [5.743, 2.562, 7.376], [8.03, 8.59, 2.609], [4.741, 0.797, 0.412], [8.652, 11.311, 2.886], [4.666, 7.216, 6.42], [7.172, 4.97, 7.229], [6.634, 5.255, 3.344], [9.826, 9.998, 6.746], [3.908, 8.011, 3.046], [1.269, 7.47, 9.79], [11.3, 5.348, 5.512], [0.775, 7.828, 6.896], [7.156, 6.719, 1.518], [0.203, 0.346, 3.143], [3.904, 4.935, 7.048], [3.917, 7.879, 10.711], [1.672, 8.71, 1.273], [8.944, 5.33, 0.576], [2.594, 3.329, 2.466], [1.21, 7.489, 3.998], [0.728, 0.466, 5.599], [4.64, 6.149, 4.285], [9.952, 3.61, 1.956], [9.908, 6.12, 9.879], [0.346, 5.221, 8.495], [3.276, 8.978, 5.761], [6.442, 9.491, 6.491], [7.645, 8.178, 4.898], [5.322, 8.279, 1.128], [3.038, 10.738, 3.45], [8.182, 9.832, 8.413], [5.246, 7.343, 8.694], [7.997, 5.874, 5.197], [9.884, 7.741, 5.062], [2.022, 3.822, 0.226], [7.956, 0.777, 11.079], [6.606, 10.308, 0.608], [7.903, 8.544, 10.378], [11.198, 3.09, 11.326], [6.51, 2.908, 3.051], [3.277, 0.747, 7.167], [5.49, 0.863, 5.032], [2.557, 0.132, 0.556], [1.098, 1.711, 1.453], [10.259, 8.833, 10.984], [4.493, 1.917, 2.438], [3.227, 5.095, 9.333], [11.349, 0.33, 8.586], [8.226, 2.1, 5.486], [8.313, 11.167, 5.207], [10.808, 2.555, 8.892], [10.336, 8.981, 2.468], [8.356, 2.954, 7.715], [2.061, 11.311, 9.634], [7.442, 6.245, 9.3], [9.67, 10.926, 9.972], [2.587, 4.837, 4.402], [4.1, 2.12, 9.941], [2.938, 9.52, 8.499]]}}, "run_times": ["melt and quenches on learned NEPs in LAMMPS, and an anneal on PET-MAD-S 1.6, 6 runs (97 to 102 atoms): 2,183 to 4,368 s each on 4 vCPUs (AMD EPYC, Intel Xeon).", "r²SCAN+rVV10 relaxation in VASP, 6 runs (97 to 102 atoms): 259 to 634 s each on 16 vCPUs (AMD EPYC, Intel Xeon).", "r²SCAN response to a field in VASP, 4 runs (97 to 102 atoms): 1,248 to 2,437 s each on 16 vCPUs (AMD EPYC, Intel Xeon).", "r²SCAN response to a field in VASP (again, by damped steps, as the Born charges had missed their sum rule), 2 runs (97 to 98 atoms): 2,808 to 5,296 s each on 16 vCPUs (AMD EPYC, Intel Xeon).", "r²SCAN+rVV10 force constants in VASP, 4 runs (97 to 102 atoms): 536 to 776 s each on 16 vCPUs (AMD EPYC).", "r²SCAN+rVV10 elastic constants in VASP, 6 runs (97 to 102 atoms): 682 to 1,414 s each on 16 vCPUs (AMD EPYC, Intel Xeon).", "HSE06 levels in VASP, 4 runs (97 to 102 atoms): 80 to 152 s each on 16 vCPUs (AMD EPYC).", "r²SCAN optical spectrum in VASP, 4 runs (97 to 102 atoms): 374 to 688 s each on 16 vCPUs (AMD EPYC).", "r²SCAN response to a field in VASP (again, by damped steps, as the Born charges had missed their sum rule), with no result: 9,715 s on 16 vCPUs (AMD EPYC)."]}